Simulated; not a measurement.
{"material": "amorphous Hf₀.₈Ge₀.₂O₂ on Si", "family": "amorphous insulators on silicon, germanium and other cubic channels", "design": {"channel": "Si", "host": "Hf", "guest": "Ge", "share": 0.2, "nitrogen": 0}, "what": "one periodic stack of amorphous Hf₀.₈Ge₀.₂O₂ and Si(001), with two interfaces", "formula": "Hf32Ge8O96Si88", "method": "A stack is periodic, with two abrupt interfaces on Si(001), and has no native oxide, interlayer, hydrogen or fixed charge. The insulator has just enough extra anions to take the electrons of the faces' cut bonds. The insulator was melted and quenched between the faces by the learned potential PET-MAD, with every mass set to 25 u, under restraints that keep the channel whole, its back bonds free of anions, the anions apart and the film unpolarised. Then r²SCAN relaxed it for up to about eight steps at one k-point, with the channel's inner planes held, and lined up the two sides by the potentials at their atoms. The insulator's edges are medians over 6 cells of the glass alone, which PET-MAD quenched and r²SCAN relaxed. They are from PBE0 with 1/ε∞ of exact exchange, in one snapshot of PET-MAD's zero-point and 300 K vibrations. The channel's edges are HSE06's at r²SCAN's lattice, with the valence edge raised as spin–orbit coupling raises r²SCAN's. The code is our DFT code, but for the channel's lattice and spin–orbit shift and the glass's ε∞, which are VASP's.", "check_against_measurements": {"summary": "This method failed its check, against internal photoemission from one group on 12 channels and photoemission from seven groups on silicon. Between channels, a change in the insulator's conduction edge over the channel's valence edge was 0.68 eV off (root mean square), where 0.5 was allowed and predicting no change gives 0.70. A change of insulator was 0.69 eV off for electrons, against 0.64, and 0.87 for holes, against 0.92. Without silica, both were about twice as far off as predicting no change. Against internal photoemission, the conduction edges of insulators other than silica lay 0.5 eV too low on silicon, on average, and 0.5 eV too high on germanium. Barriers for holes were 0.7 eV too high on average, and Al₂O₃'s and HfO₂'s on silicon 0.9 to 2.3 eV too high. Nine of the alloy channels weren't compared, SiGe among them. The channel's gap, which the barrier for electrons subtracts, is unchecked, as are the density, the permittivity and the bonds.", "properties": {}}, "caveats": ["The potential feels no long-range field, and it sets where the ions near the interface end up, and so the interface's dipole. Melting eight pairs again in r²SCAN moved their mean barriers by up to 0.7 eV, and the standard errors leave that out.", "A stack has a gap if r²SCAN gives it over 0.3 eV at its one k-point. The others are averaged in, and the mean is unsound if they are the majority.", "By our own rule, a cell is partly crystallised if its cations' strongest Bragg peak is over half a perfect crystal's. Glassy ones have 0.15 to 0.4 of it, and some lie between.", "The hybrid's gaps of these glasses can miss those of real films by about 2 eV either way. Silica's is 9.9 eV against a measured 8.9 (Afanas'ev and Stesmans, 2000)."], "against_photoemission": "This very pair wasn't compared. In the check's HfO₂ on Si, the insulator's conduction edge over the channel's valence edge is 0.65 eV below the median of 3 series of measurements (whose values span 0.1 eV), and the barrier for holes is 1.12 eV above the median of 6 series of measurements (whose values span 0.6 eV). In the check's Hf₀.₉Si₀.₁O₂ on Si, the insulator's conduction edge over the channel's valence edge is 0.25 eV below one group's measured value, and the barrier for holes is 0.63 eV above one group's measured value. This design may miss by another amount.", "this_stack": {"electron_barrier_ev": 1.95, "hole_barrier_ev": 3.002, "r2scan_gap_at_one_k_point_ev": 0.119}, "mean_of_all_stacks": {"electron_barrier_ev": 1.753, "hole_barrier_ev": 3.199, "percent_with_a_gap": 60.0}, "partly_crystallised": false, "strongest_bragg_peak_of_the_cations": 0.225, "mean_atom_of_the_channel_faces": {"bonds_to_insulator_anions": 2.0, "bonds_to_insulator_cations": 0.0, "bonds_along_the_face": 0.0, "share_with_under_four_bonds": 0.0}, "largest_force_left_ev_angstrom": 0.069, "quench_ps": 13.8, "structure_from_learned_potential": {"lattice_angstrom": [[10.88, 0.0, 0.0], [0.0, 10.88, 0.0], [0.0, 0.0, 32.066]], "sites_fractional": [["Si", 0.978, 0.9748, 0.4201], ["Si", 0.2603, 0.2786, 0.4292], ["Si", 0.0329, 0.5259, 0.423], ["Si", 0.2396, 0.7347, 0.4249], ["Si", 0.5321, 0.0224, 0.4244], ["Si", 0.734, 0.2338, 0.4228], ["Si", 0.4983, 0.4564, 0.4315], ["Si", 0.7666, 0.7773, 0.4213], ["Si", 0.1321, 0.3806, 0.3805], ["Si", 0.3698, 0.1253, 0.3876], ["Si", 0.1284, 0.8709, 0.3807], ["Si", 0.3906, 0.6195, 0.3882], ["Si", 0.6243, 0.3689, 0.3797], ["Si", 0.8766, 0.1259, 0.3809], ["Si", 0.6286, 0.8828, 0.3786], ["Si", 0.8751, 0.6243, 0.3837], ["Si", 0.0033, 0.2529, 0.34], ["Si", 0.2517, 0.0025, 0.3409], ["Si", 0.9992, 0.7474, 0.3392], ["Si", 0.2601, 0.5061, 0.3403], ["Si", 0.4935, 0.2454, 0.3401], ["Si", 0.7536, 0.0048, 0.3372], ["Si", 0.5008, 0.7488, 0.3411], ["Si", 0.7502, 0.5001, 0.3403], ["Si", 0.125, 0.125, 0.2969], ["Si", 0.375, 0.375, 0.2969], ["Si", 0.125, 0.625, 0.2969], ["Si", 0.375, 0.875, 0.2969], ["Si", 0.625, 0.125, 0.2969], ["Si", 0.875, 0.375, 0.2969], ["Si", 0.625, 0.625, 0.2969], ["Si", 0.875, 0.875, 0.2969], ["Si", 0.0, 0.0, 0.2545], ["Si", 0.25, 0.25, 0.2545], ["Si", 0.0, 0.5, 0.2545], ["Si", 0.25, 0.75, 0.2545], ["Si", 0.5, 0.0, 0.2545], ["Si", 0.75, 0.25, 0.2545], ["Si", 0.5, 0.5, 0.2545], ["Si", 0.75, 0.75, 0.2545], ["Si", 0.125, 0.375, 0.2121], ["Si", 0.375, 0.125, 0.2121], ["Si", 0.125, 0.875, 0.2121], ["Si", 0.375, 0.625, 0.2121], ["Si", 0.625, 0.375, 0.2121], ["Si", 0.875, 0.125, 0.2121], ["Si", 0.625, 0.875, 0.2121], ["Si", 0.875, 0.625, 0.2121], ["Si", 0.0, 0.25, 0.1696], ["Si", 0.25, 0.0, 0.1696], ["Si", 0.0, 0.75, 0.1696], ["Si", 0.25, 0.5, 0.1696], ["Si", 0.5, 0.25, 0.1696], ["Si", 0.75, 0.0, 0.1696], ["Si", 0.5, 0.75, 0.1696], ["Si", 0.75, 0.5, 0.1696], ["Si", 0.125, 0.125, 0.1272], ["Si", 0.375, 0.375, 0.1272], ["Si", 0.125, 0.625, 0.1272], ["Si", 0.375, 0.875, 0.1272], ["Si", 0.625, 0.125, 0.1272], ["Si", 0.875, 0.375, 0.1272], ["Si", 0.625, 0.625, 0.1272], ["Si", 0.875, 0.875, 0.1272], ["Si", 0.9932, 0.0056, 0.0843], ["Si", 0.2463, 0.2515, 0.0853], ["Si", 0.0006, 0.4989, 0.0826], ["Si", 0.2496, 0.7488, 0.0841], ["Si", 0.5002, 0.9986, 0.0841], ["Si", 0.7506, 0.2484, 0.0838], ["Si", 0.4954, 0.5033, 0.0866], ["Si", 0.7518, 0.7483, 0.0848], ["Si", 0.1235, 0.3701, 0.0394], ["Si", 0.369, 0.1234, 0.0444], ["Si", 0.1197, 0.8759, 0.0451], ["Si", 0.3737, 0.6217, 0.0413], ["Si", 0.6167, 0.3746, 0.0465], ["Si", 0.8659, 0.1234, 0.0373], ["Si", 0.6255, 0.871, 0.0423], ["Si", 0.8743, 0.6241, 0.0405], ["Si", 0.0171, 0.2248, 0.9955], ["Si", 0.2238, 0.0175, 0.003], ["Si", 0.9828, 0.7738, 0.0002], ["Si", 0.2787, 0.4683, 0.9993], ["Si", 0.4814, 0.2614, 0.0037], ["Si", 0.7622, 0.9673, 0.995], ["Si", 0.5208, 0.7275, 0.0001], ["Si", 0.7178, 0.5155, 0.0039], ["Hf", 0.6235, 0.1249, 0.9139], ["Hf", 0.4749, 0.6411, 0.7622], ["O", 0.5945, 0.0337, 0.7709], ["O", 0.2677, 0.4705, 0.5107], ["O", 0.4067, 0.5978, 0.578], ["O", 0.2762, 0.9612, 0.9604], ["Hf", 0.9022, 0.301, 0.6805], ["Hf", 0.8493, 0.3781, 0.916], ["O", 0.1282, 0.6379, 0.6639], ["Ge", 0.218, 0.7143, 0.8414], ["Hf", 0.821, 0.947, 0.8509], ["O", 0.9821, 0.2615, 0.9476], ["Hf", 0.2528, 0.1188, 0.784], ["Ge", 0.4991, 0.0392, 0.6324], ["O", 0.1291, 0.0382, 0.6129], ["O", 0.2974, 0.041, 0.5128], ["O", 0.1566, 0.5691, 0.8569], ["O", 0.0389, 0.0391, 0.46], ["O", 0.5283, 0.9329, 0.5938], ["Hf", 0.4863, 0.9753, 0.8228], ["O", 0.802, 0.439, 0.7013], ["O", 0.8663, 0.6617, 0.6798], ["Hf", 0.1431, 0.4414, 0.6451], ["Hf", 0.905, 0.9138, 0.569], ["Hf", 0.4843, 0.7503, 0.6], ["O", 0.5838, 0.5691, 0.8074], ["O", 0.9827, 0.3537, 0.6244], ["O", 0.3041, 0.8405, 0.5682], ["Hf", 0.0578, 0.1807, 0.8887], ["O", 0.4978, 0.9527, 0.4668], ["Hf", 0.843, 0.3635, 0.8153], ["Hf", 0.1729, 0.8416, 0.7533], ["O", 0.4166, 0.1489, 0.8145], ["O", 0.0407, 0.4211, 0.6989], ["O", 0.722, 0.5863, 0.5318], ["O", 0.58, 0.463, 0.4734], ["O", 0.3661, 0.3891, 0.8457], ["O", 0.9686, 0.5161, 0.9207], ["O", 0.8436, 0.9014, 0.6277], ["Hf", 0.7697, 0.035, 0.663], ["O", 0.5512, 0.5681, 0.8874], ["Hf", 0.1904, 0.0909, 0.6708], ["O", 0.7686, 0.7781, 0.8627], ["O", 0.1408, 0.9127, 0.6917], ["O", 0.5696, 0.1805, 0.6204], ["O", 0.3794, 0.3662, 0.4385], ["Hf", 0.558, 0.4222, 0.8513], ["Ge", 0.6802, 0.7306, 0.5152], ["O", 0.4746, 0.8267, 0.8653], ["O", 0.5439, 0.1865, 0.9669], ["O", 0.7837, 0.3048, 0.4634], ["O", 0.8266, 0.952, 0.7887], ["Ge", 0.681, 0.8854, 0.7538], ["O", 0.8913, 0.2125, 0.7843], ["O", 0.8774, 0.5063, 0.7821], ["O", 0.4712, 0.7862, 0.957], ["Hf", 0.129, 0.0916, 0.509], ["O", 0.3114, 0.7227, 0.7302], ["O", 0.0775, 0.933, 0.5403], ["O", 0.7583, 0.4334, 0.9652], ["O", 0.0192, 0.1604, 0.6996], ["O", 0.0238, 0.7474, 0.7326], ["O", 0.3114, 0.4961, 0.6767], ["O", 0.1216, 0.545, 0.7667], ["O", 0.8725, 0.0846, 0.5564], ["Hf", 0.9832, 0.8059, 0.6705], ["O", 0.3694, 0.7524, 0.6484], ["O", 0.6229, 0.623, 0.9883], ["O", 0.2327, 0.5221, 0.9553], ["O", 0.6581, 0.3176, 0.8005], ["Hf", 0.6942, 0.5737, 0.6689], ["O", 0.7745, 0.2092, 0.9073], ["O", 0.0705, 0.2304, 0.5458], ["O", 0.349, 0.0471, 0.6459], ["Ge", 0.1682, 0.9013, 0.5872], ["O", 0.0574, 0.7336, 0.9594], ["O", 0.1832, 0.1625, 0.8412], ["O", 0.425, 0.0415, 0.889], ["O", 0.7005, 0.3137, 0.5611], ["O", 0.2327, 0.3087, 0.7711], ["Hf", 0.6058, 0.7031, 0.8522], ["O", 0.8746, 0.8744, 0.4356], ["Hf", 0.63, 0.2063, 0.7525], ["Hf", 0.9675, 0.5623, 0.7325], ["Hf", 0.3856, 0.8825, 0.509], ["Ge", 0.3356, 0.4705, 0.56], ["O", 0.3269, 0.9385, 0.7888], ["Hf", 0.895, 0.2543, 0.5768], ["Hf", 0.3316, 0.3318, 0.7166], ["O", 0.1201, 0.8, 0.812], ["O", 0.3834, 0.3662, 0.9877], ["Hf", 0.3715, 0.8773, 0.9172], ["O", 0.964, 0.026, 0.8778], ["O", 0.8254, 0.1892, 0.6339], ["O", 0.655, 0.0214, 0.8575], ["O", 0.5818, 0.623, 0.714], ["O", 0.1158, 0.1135, 0.9899], ["O", 0.5038, 0.2787, 0.7189], ["O", 0.5284, 0.2699, 0.8867], ["Hf", 0.1003, 0.3936, 0.5159], ["O", 0.3404, 0.652, 0.8128], ["O", 0.2928, 0.1385, 0.7229], ["Hf", 0.247, 0.4735, 0.8019], ["O", 0.7474, 0.4316, 0.8656], ["O", 0.792, 0.8304, 0.533], ["O", 0.2273, 0.2849, 0.6629], ["O", 0.2866, 0.7906, 0.4689], ["O", 0.6993, 0.9912, 0.9505], ["O", 0.6347, 0.69, 0.6258], ["Hf", 0.7341, 0.4193, 0.5101], ["Hf", 0.935, 0.0705, 0.7494], ["O", 0.2188, 0.2253, 0.9156], ["O", 0.1299, 0.6361, 0.4337], ["O", 0.626, 0.431, 0.6353], ["O", 0.6878, 0.7269, 0.4605], ["O", 0.5312, 0.7715, 0.5314], ["O", 0.3844, 0.4809, 0.7575], ["O", 0.1806, 0.2573, 0.4731], ["O", 0.9678, 0.3201, 0.8625], ["O", 0.6334, 0.1284, 0.4363], ["O", 0.876, 0.8718, 0.9869], ["O", 0.9104, 0.3998, 0.5368], ["O", 0.0476, 0.8073, 0.6071], ["O", 0.5982, 0.9986, 0.6743], ["O", 0.0989, 0.0146, 0.7689], ["Ge", 0.5755, 0.3265, 0.5989], ["O", 0.2354, 0.7685, 0.8934], ["Hf", 0.1159, 0.606, 0.9201], ["O", 0.009, 0.4632, 0.4676], ["Hf", 0.3479, 0.2187, 0.8739], ["O", 0.5683, 0.8074, 0.793], ["O", 0.1841, 0.4454, 0.5827], ["Ge", 0.2842, 0.6586, 0.6796], ["O", 0.8836, 0.9454, 0.7029], ["O", 0.4393, 0.3478, 0.5701], ["O", 0.774, 0.1654, 0.714]]}, "structure_after_r2scan": {"lattice_angstrom": [[10.88, 0.0, 0.0], [0.0, 10.88, 0.0], [0.0, 0.0, 32.066]], "sites_fractional": [["Si", 0.9804, 0.9776, 0.4224], ["Si", 0.2615, 0.2771, 0.4305], ["Si", 0.0393, 0.5313, 0.4239], ["Si", 0.2458, 0.7405, 0.4273], ["Si", 0.5332, 0.0248, 0.4271], ["Si", 0.7364, 0.2344, 0.4217], ["Si", 0.4996, 0.4554, 0.4323], ["Si", 0.7698, 0.7795, 0.4214], ["Si", 0.1337, 0.381, 0.3815], ["Si", 0.371, 0.1246, 0.3883], ["Si", 0.1307, 0.8738, 0.3819], ["Si", 0.392, 0.6204, 0.3886], ["Si", 0.6254, 0.3711, 0.3789], ["Si", 0.8797, 0.1257, 0.3805], ["Si", 0.6274, 0.8839, 0.38], ["Si", 0.8787, 0.626, 0.3841], ["Si", 0.0048, 0.2544, 0.3402], ["Si", 0.2525, 0.0032, 0.3412], ["Si", 0.002, 0.7501, 0.3402], ["Si", 0.2609, 0.5064, 0.3413], ["Si", 0.4936, 0.2457, 0.3409], ["Si", 0.7531, 0.0044, 0.3383], ["Si", 0.5018, 0.7494, 0.3415], ["Si", 0.7525, 0.5023, 0.3405], ["Si", 0.125, 0.125, 0.2969], ["Si", 0.375, 0.375, 0.2969], ["Si", 0.125, 0.625, 0.2969], ["Si", 0.375, 0.875, 0.2969], ["Si", 0.625, 0.125, 0.2969], ["Si", 0.875, 0.375, 0.2969], ["Si", 0.625, 0.625, 0.2969], ["Si", 0.875, 0.875, 0.2969], ["Si", 0.0, 0.0, 0.2545], ["Si", 0.25, 0.25, 0.2545], ["Si", 0.0, 0.5, 0.2545], ["Si", 0.25, 0.75, 0.2545], ["Si", 0.5, 0.0, 0.2545], ["Si", 0.75, 0.25, 0.2545], ["Si", 0.5, 0.5, 0.2545], ["Si", 0.75, 0.75, 0.2545], ["Si", 0.125, 0.375, 0.2121], ["Si", 0.375, 0.125, 0.2121], ["Si", 0.125, 0.875, 0.2121], ["Si", 0.375, 0.625, 0.2121], ["Si", 0.625, 0.375, 0.2121], ["Si", 0.875, 0.125, 0.2121], ["Si", 0.625, 0.875, 0.2121], ["Si", 0.875, 0.625, 0.2121], ["Si", 0.0, 0.25, 0.1696], ["Si", 0.25, 0.0, 0.1696], ["Si", 0.0, 0.75, 0.1696], ["Si", 0.25, 0.5, 0.1696], ["Si", 0.5, 0.25, 0.1696], ["Si", 0.75, 0.0, 0.1696], ["Si", 0.5, 0.75, 0.1696], ["Si", 0.75, 0.5, 0.1696], ["Si", 0.125, 0.125, 0.1272], ["Si", 0.375, 0.375, 0.1272], ["Si", 0.125, 0.625, 0.1272], ["Si", 0.375, 0.875, 0.1272], ["Si", 0.625, 0.125, 0.1272], ["Si", 0.875, 0.375, 0.1272], ["Si", 0.625, 0.625, 0.1272], ["Si", 0.875, 0.875, 0.1272], ["Si", 0.9933, 0.0055, 0.0841], ["Si", 0.2455, 0.2517, 0.0849], ["Si", 0.0002, 0.4992, 0.0827], ["Si", 0.249, 0.7495, 0.0842], ["Si", 0.4991, 0.9996, 0.0842], ["Si", 0.7499, 0.2491, 0.0838], ["Si", 0.4955, 0.5035, 0.0864], ["Si", 0.7504, 0.7495, 0.0848], ["Si", 0.1218, 0.3709, 0.0385], ["Si", 0.3685, 0.1235, 0.0436], ["Si", 0.1192, 0.8749, 0.0443], ["Si", 0.3727, 0.6231, 0.0411], ["Si", 0.6169, 0.3748, 0.0459], ["Si", 0.8649, 0.1243, 0.0369], ["Si", 0.6235, 0.8725, 0.0419], ["Si", 0.8733, 0.6247, 0.0406], ["Si", 0.0161, 0.2241, 0.995], ["Si", 0.2224, 0.0174, 0.0027], ["Si", 0.9799, 0.7739, 0.0001], ["Si", 0.2782, 0.4695, 0.9996], ["Si", 0.4802, 0.2635, 0.0037], ["Si", 0.7614, 0.9686, 0.9955], ["Si", 0.5199, 0.7282, 0.0], ["Si", 0.7174, 0.5176, 0.0041], ["Hf", 0.6201, 0.1257, 0.9136], ["Hf", 0.4726, 0.6405, 0.7602], ["O", 0.5914, 0.0422, 0.7696], ["O", 0.2794, 0.4675, 0.5114], ["O", 0.427, 0.5748, 0.582], ["O", 0.2749, 0.9598, 0.96], ["Hf", 0.8942, 0.2973, 0.6768], ["Hf", 0.8465, 0.3793, 0.9155], ["O", 0.1256, 0.6359, 0.6638], ["Ge", 0.216, 0.7146, 0.8399], ["Hf", 0.8154, 0.9461, 0.8482], ["O", 0.9771, 0.2585, 0.9467], ["Hf", 0.2445, 0.1183, 0.7827], ["Ge", 0.4899, 0.033, 0.6216], ["O", 0.1381, 0.0162, 0.6077], ["O", 0.2831, 0.0345, 0.5204], ["O", 0.1572, 0.5685, 0.855], ["O", 0.0391, 0.0436, 0.4622], ["O", 0.4877, 0.9336, 0.5788], ["Hf", 0.4818, 0.9779, 0.8215], ["O", 0.7902, 0.43, 0.6997], ["O", 0.8614, 0.6576, 0.6785], ["Hf", 0.1386, 0.4412, 0.6447], ["Hf", 0.9072, 0.9027, 0.5665], ["Hf", 0.4819, 0.7392, 0.5978], ["O", 0.5783, 0.5712, 0.8063], ["O", 0.9785, 0.3558, 0.622], ["O", 0.2938, 0.8001, 0.5648], ["Hf", 0.0512, 0.1787, 0.8874], ["O", 0.5005, 0.9655, 0.4713], ["Hf", 0.8325, 0.3631, 0.8145], ["Hf", 0.1682, 0.8445, 0.7517], ["O", 0.4072, 0.1476, 0.8137], ["O", 0.0296, 0.4192, 0.6967], ["O", 0.7371, 0.5851, 0.53], ["O", 0.5835, 0.4623, 0.4736], ["O", 0.3615, 0.3894, 0.8443], ["O", 0.9753, 0.5084, 0.9173], ["O", 0.8448, 0.9039, 0.6243], ["Hf", 0.7552, 0.0315, 0.6576], ["O", 0.5457, 0.5717, 0.8866], ["Hf", 0.1885, 0.0897, 0.6671], ["O", 0.764, 0.7787, 0.8602], ["O", 0.1352, 0.9139, 0.6894], ["O", 0.5871, 0.1635, 0.6153], ["O", 0.3819, 0.364, 0.4391], ["Hf", 0.5522, 0.4233, 0.8514], ["Ge", 0.679, 0.7245, 0.5141], ["O", 0.47, 0.8281, 0.8635], ["O", 0.5431, 0.1911, 0.9661], ["O", 0.792, 0.3064, 0.461], ["O", 0.8188, 0.9489, 0.7855], ["Ge", 0.6722, 0.8915, 0.7515], ["O", 0.8501, 0.2122, 0.7766], ["O", 0.8738, 0.5027, 0.7807], ["O", 0.4698, 0.7867, 0.9565], ["Hf", 0.1121, 0.0803, 0.5167], ["O", 0.3079, 0.7244, 0.7286], ["O", 0.0761, 0.901, 0.5366], ["O", 0.7605, 0.4392, 0.9644], ["O", 0.0129, 0.16, 0.6968], ["O", 0.0185, 0.7482, 0.731], ["O", 0.3081, 0.4934, 0.6759], ["O", 0.1195, 0.5434, 0.7643], ["O", 0.9138, 0.078, 0.5496], ["Hf", 0.9763, 0.8043, 0.6694], ["O", 0.3668, 0.748, 0.6462], ["O", 0.6226, 0.6244, 0.988], ["O", 0.2313, 0.5255, 0.9557], ["O", 0.6462, 0.3246, 0.8013], ["Hf", 0.6918, 0.5687, 0.6672], ["O", 0.769, 0.2116, 0.9056], ["O", 0.0847, 0.2378, 0.5491], ["O", 0.3529, 0.0675, 0.6433], ["Ge", 0.1649, 0.872, 0.584], ["O", 0.0508, 0.7302, 0.9586], ["O", 0.1747, 0.1632, 0.8394], ["O", 0.4203, 0.0414, 0.888], ["O", 0.7056, 0.3062, 0.5575], ["O", 0.2306, 0.3082, 0.7695], ["Hf", 0.6004, 0.704, 0.8507], ["O", 0.8758, 0.8769, 0.4369], ["Hf", 0.6387, 0.2127, 0.7523], ["Hf", 0.9658, 0.5612, 0.7319], ["Hf", 0.3913, 0.8906, 0.5142], ["Ge", 0.3433, 0.4587, 0.5612], ["O", 0.3199, 0.9396, 0.7865], ["Hf", 0.9057, 0.2511, 0.5742], ["Hf", 0.3305, 0.3285, 0.7154], ["O", 0.1168, 0.798, 0.81], ["O", 0.3827, 0.3683, 0.9872], ["Hf", 0.3694, 0.877, 0.9167], ["O", 0.9588, 0.0245, 0.8744], ["O", 0.8315, 0.1785, 0.6283], ["O", 0.651, 0.0229, 0.8556], ["O", 0.5769, 0.6181, 0.7113], ["O", 0.1147, 0.113, 0.9888], ["O", 0.5022, 0.2748, 0.7198], ["O", 0.5223, 0.2703, 0.8861], ["Hf", 0.1114, 0.3919, 0.5147], ["O", 0.3384, 0.6536, 0.8108], ["O", 0.2817, 0.1351, 0.7207], ["Hf", 0.2458, 0.4738, 0.8004], ["O", 0.744, 0.4352, 0.865], ["O", 0.779, 0.8362, 0.5325], ["O", 0.2204, 0.2842, 0.6618], ["O", 0.298, 0.7997, 0.4695], ["O", 0.698, 0.9953, 0.951], ["O", 0.6346, 0.687, 0.6236], ["Hf", 0.7431, 0.4174, 0.5084], ["Hf", 0.924, 0.068, 0.7448], ["O", 0.2127, 0.2229, 0.914], ["O", 0.1356, 0.6416, 0.435], ["O", 0.6323, 0.4209, 0.632], ["O", 0.689, 0.7249, 0.4595], ["O", 0.5286, 0.7533, 0.5302], ["O", 0.3812, 0.481, 0.7557], ["O", 0.1825, 0.255, 0.474], ["O", 0.9593, 0.3124, 0.8588], ["O", 0.635, 0.1323, 0.4362], ["O", 0.8746, 0.8729, 0.9864], ["O", 0.9164, 0.3942, 0.5346], ["O", 0.0375, 0.7907, 0.6056], ["O", 0.5898, 0.9609, 0.6572], ["O", 0.087, 0.0166, 0.7669], ["Ge", 0.5833, 0.3154, 0.5959], ["O", 0.2324, 0.7704, 0.8918], ["Hf", 0.1165, 0.607, 0.9194], ["O", 0.0147, 0.4691, 0.4685], ["Hf", 0.3428, 0.2181, 0.8726], ["O", 0.5635, 0.8113, 0.7903], ["O", 0.1913, 0.4455, 0.5832], ["Ge", 0.2822, 0.6562, 0.6787], ["O", 0.8741, 0.9452, 0.6993], ["O", 0.4408, 0.3292, 0.5702], ["O", 0.7612, 0.1583, 0.7066]]}, "definitions": "The barrier for holes is the channel's valence edge less the insulator's, and that for electrons is the insulator's conduction edge less the channel's. By our own rule, the glass's valence edge passes over one filled level for every 20 anions, which in oxides usually puts it 0.2 to 0.7 eV under the highest, and with nitrogen can put it further. Its conduction edge passes over up to as many empty levels that are spread over fewer than ten atoms.", "run_times": ["r²SCAN and HSE06 on the channel's crystal in our DFT code (8 atoms): 26 s on 16 vCPUs (Intel Xeon).", "melt, quench and vibrations of the glass with PET-MAD, 6 runs (105 atoms): 1,122 to 1,193 s each on 4 vCPUs (Intel Xeon).", "r²SCAN relaxation of the glass in our DFT code, 6 runs (105 atoms): 299 to 1,637 s each on 16 vCPUs (Intel Xeon).", "levels of the glass in our DFT code, once with HSE06 and twice with dielectric-dependent PBE0, 6 runs (105 atoms): 559 to 3,301 s each on 16 vCPUs (Intel Xeon).", "melt and quench of the insulator on the channel with PET-MAD, 10 runs (224 atoms): 444 to 1,572 s each on 16 vCPUs (AMD EPYC, Intel Xeon).", "r²SCAN relaxation of the stack in our DFT code, 10 runs (224 atoms): 157 to 998 s each on 16 vCPUs (AMD EPYC, Intel Xeon)."]}